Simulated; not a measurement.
{"formula": "PrRhC2", "space_group": "Amm2", "property": "plasma frequency and Fermi velocity", "method": {"name": "r²SCAN", "program": "Our DFT code and BoltzTraP2 26.3.1", "known_error": "In our tests on 28 metals, its plasma frequencies missed the measured ones by 13% in the median and were mostly too high, most of all in the magnets Fe and FeSn, at 1.7 and 2.6 times the measured."}, "notes": ["BoltzTraP2 interpolated the bands from 1437 irreducible k-points. The sums over the Fermi surface are at 300 K, without spin–orbit coupling. The plasma frequency is Drude's, unscreened. All electrons are taken to have one mean free path λ, which isn't calculated. Correlations that make electrons heavier are left out.", "The remaining notes are on the crystal's structure and ground state.", "The crystal lies 11 meV per atom above another structure of this formula, one built by analogy with a form of PrCoC₂, in space group Cc.", "A real form can lie above another if it is made at high pressure or temperature. DFT can also misrank two forms, as r²SCAN puts rutile above anatase, and hcp Co above bcc.", "Pr is calculated as trivalent, with its 4f electrons held in the core, so their moment and levels are left out. Its PAW file is pslibrary's, regenerated with an added f projector that was set by agreement with VASP."], "values": {"plasma_frequency_eV": 2.35, "rms_fermi_velocity_1e5_m_per_s": 4.13, "resistivity_times_mean_free_path_1e-16_ohm_m2": 38.3, "lowest_plasma_frequency_eV": 2.14, "highest_plasma_frequency_eV": 2.56, "resistivity_times_mean_free_path_along_best_axis_1e-16_ohm_m2": 31.1, "resistivity_times_mean_free_path_along_worst_axis_1e-16_ohm_m2": 47.8}, "structure": {"cell": {"a": 3.773, "b": 4.704, "c": 6.621}, "sites": [["Pr", "2a", 0, 0, 0], ["Rh", "2b", 0.5, 0, 0.3767], ["C", "4e", 0.5, 0.1427, 0.6853]], "relaxed_in": "r²SCAN", "starting_structure": "a calculated one from the Materials Project"}, "ground_state": {"method": "r²SCAN", "program": "our DFT code", "energy_above_hull_meV_per_atom": 11, "magnetic_order_without_4f_moments": "none"}, "notes_on_the_results": {"notes": ["The plasma frequency is 2.56 eV along a, 2.32 along b and 2.14 along c, with a root mean square of 2.35. On their own k-mesh, these sums have 0.18 states per eV and atom at the Fermi level.", "The resistivity times λ is 31.1 × 10⁻¹⁶ Ω m² along a, 39.4 along b and 47.8 along c, with a harmonic mean of 38.3."]}, "run_times": {"this_property": ["Our DFT code, r²SCAN single point with band energies, 4 runs (4 atoms, 800 k-points): from 13 s (bands at 214 k-points) to 23 s (bands at 552 k-points) on 4 vCPUs, summing to 71 s.", "Our DFT code, r²SCAN single point with band energies (4 atoms, 800 k-points, bands at 1,437 k-points): 11 s on 16 vCPUs (AMD EPYC).", "BoltzTraP2, band interpolation and Boltzmann transport, 3 runs (4 atoms, 2 bands): from 3 s (214 irreducible k-points) to 12 s (1,437 irreducible k-points) on 4 vCPUs (AMD EPYC), summing to 19 s.", "Together these used 8.9 vCPU-minutes."]}}